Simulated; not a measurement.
{"formula": "Ba2Sr", "space_group": "I4/mmm", "property": "magnetic ground state among collinear orders", "method": {"name": "r²SCAN", "program": "dft", "known_error": "On metals with no moment on V to Ni or in an f shell in our tests, it told rightly whether a magnet has a net moment or is an antiferromagnet in 4 of 7, gave moments to 7 of 18 that have no magnetic order, and made weak magnets' moments several times too large. Its competing phases and elements may have used any of our builds. Put on one zero, their energies agreed within 0.13 meV per atom in nine of ten, but about one magnetic run in fifty ended in another state."}, "notes": ["The polarisation is averaged over about 0.1 eV."], "caution": "Some of these results are doubtful; see the notes after them.", "values": {"magnetic_order": "ferromagnetic", "kind_of_order_is_decided_in_this_method": true, "net_moment_μB_per_formula_unit": 0.13, "magnetisation_T": 0.008, "spin_polarisation_at_fermi_level_percent": 13, "list_of_orders": [{"order": "parallel spins", "energy_meV_per_magnetic_atom": 0}, {"order": "spins opposed in all of the Ba–Ba pairs at 4.45 Å (0.2 μB on Ba and 0.2 μB on Sr)", "energy_meV_per_magnetic_atom": 27}, {"order": "no moments", "energy_meV_per_magnetic_atom": 32}]}, "structure": {"cell": {"a": 5.009, "c": 15.309}, "sites": [["Ba", "4e", 0, 0, 0.3381], ["Sr", "2a", 0, 0, 0]], "relaxed_in": "r²SCAN", "starting_structure": "a calculated one from the Alexandria database"}, "ground_state": {"method": "r²SCAN", "program": "dft", "energy_above_hull_meV_per_atom": 1}, "notes_on_the_results": {"notes": ["By their coarse meshes of k-points, the list's energies can be several meV off.", "The crystal's relaxation moved far from the starting structure.", "The moment lies between the atoms. DFT often gives a metal weak moments that the real one lacks, so this one's may not be real.", "This is the lowest state found from nine collinear starts. The list's distances and energies, per Ba or Sr atom, are from rougher runs with fewer k-points, on the structure relaxed from parallel spins. With the two compared states relaxed and with the full k-points, the best other state lies 25 meV per Ba or Sr atom higher."]}}